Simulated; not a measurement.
{"formula": "Ag4Cl3F", "space_group": "Pmmn", "property": "effective masses", "method": {"name": "r²SCAN without spin–orbit coupling or phonons, as the bare bands' conductivity masses, averaged over each edge's carriers at 300 K", "program": "The DFT code and BoltzTraP2 26.3.1"}, "notes": ["A carrier's mass is the harmonic mean over directions.", "The distance to the next band is the least at one k-point, among the states within 0.1 eV of the edge.", "Coordinates of k are in the reciprocal axes of the conventional cell.", "The remaining notes are on the crystal's structure and ground state.", "r²SCAN puts Cu's and Ag's filled d levels too high, so such a compound's gap is typically 1 to 2 eV too narrow, and can close."], "caution": "Some of these results are doubtful; see the notes after them.", "values": {"electron_mass_mₑ": 0.39, "electron_masses_by_direction_mₑ": {"along b": 0.32, "along a": 0.39, "along c": 0.48}, "electron_density_of_states_mass_mₑ": 0.39, "effective_density_of_conduction_states_at_300_K_per_cm3": 6.1e+18, "conduction_bottom_at": "Γ", "distance_to_the_next_conduction_band_eV": 1.35, "hole_mass_mₑ": 1.3, "hole_masses_by_direction_mₑ": {"along a": 0.51, "along c": 3.1, "along b": 9.6}, "hole_density_of_states_mass_mₑ": 4.5, "effective_density_of_valence_states_at_300_K_per_cm3": 2.4e+20, "valence_top_at": "near k = (0.47, 0.21, 0.01)", "distance_to_the_next_valence_band_eV": 0.0}, "structure": {"origin_choice": 2, "cell": {"a": 5.435, "b": 8.235, "c": 7.533}, "sites": [["Ag", "2a", 0.25, 0.25, 0.3282], ["Ag", "2b", 0.25, 0.75, 0.041], ["Ag", "4e", 0.25, 0.4626, 0.6784], ["Cl", "2a", 0.25, 0.25, 0.937], ["Cl", "4e", 0.25, 0.5455, 0.3309], ["F", "2b", 0.25, 0.75, 0.7401]], "relaxed_in": "r²SCAN", "starting_structure": "a calculated one from the Alexandria database"}, "ground_state": {"method": "r²SCAN", "program": "dft", "energy_above_hull_meV_per_atom": 44, "magnetic_order": "none"}, "notes_on_the_results": {"notes": ["The gap of these bands, 1.26 eV, is well under HSE06's with spin–orbit coupling, 2.22, so their edges may be other states than the real ones, or have other shapes.", "The remaining notes are on the crystal's structure and ground state.", "The crystal's relaxation moved far from the starting structure."], "on_the_method": {"known_error": "These bands' gap is far from HSE06's, which our tests don't cover, and a light band's mass can then be off by a factor of two or more."}}, "run_times": {"this_property": ["r²SCAN single point with band energies, 6 runs (16 atoms, 24 k-points): from 4 s (bands at 39 k-points) to 32 s (bands at 320 k-points) on 16 vCPUs, summing to 2.1 min.", "r²SCAN single point with band energies (16 atoms, 24 k-points, bands at 1 k-point): 12 s on 4 vCPUs (Intel Xeon).", "BoltzTraP2, band interpolation and Boltzmann transport (16 atoms, 7 bands, 666 irreducible k-points): 20 s on 4 vCPUs (Intel Xeon).", "Together these used 35 vCPU-minutes."]}}